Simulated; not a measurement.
{"formula": "NbWRhIr", "space_group": "I-4m2", "property": "electric field gradients and quadrupole couplings", "method": {"name": "r²SCAN", "program": "dft", "known_error": "In our tests on 74 crystals, 83 quadrupole couplings of various elements lay typically 10% from the measured ones, and within 25% four times in five, though small ones can be far off."}, "notes": ["Spin–orbit coupling is left out, which can move the gradients at and beside W and Ir. In our tests it moved some heavy elements' by next to nothing, and Bi's in Bi₂Se₃ by over half."], "caution": "Some of these results are doubtful; see the notes after them.", "structure": {"cell": {"a": 3.956, "c": 7.778}, "sites": [["Nb", "2a", 0, 0, 0], ["W", "2b", 0, 0, 0.5], ["Rh", "2c", 0, 0.5, 0.25], ["Ir", "2d", 0, 0.5, 0.75]], "relaxed_in": "r²SCAN", "starting_structure": "a calculated one from the Alexandria database"}, "values": {"sites": null}, "ground_state": {"method": "r²SCAN", "program": "dft", "energy_above_hull_meV_per_atom": 85, "magnetic_order": "none"}, "notes_on_the_results": {"notes": ["The gradients are for atoms at rest. Vzz is the tensor's principal value of largest size, in 10²¹ V/m², and η its asymmetry. C_Q is the size of eQVzz/h, for ¹⁹¹Ir, which has spin 3/2 and Q = +816 mb (Stone, IAEA, INDC(NDS)-0833, 2021). None is given as a value, since a gradient at Ir didn't settle.", "The gradient at Ir didn't settle, since its Vzz of about −0.03 changes by 0.07 on a coarser mesh of k-points.", "Vzz at other sites: Nb +1.28, W +1.45, Rh +1.58.", "At another element's site that isn't called unsure, a coarser mesh of k-points may change the gradient by up to a quarter, or by 0.04 × 10²¹ V/m² where it is small."]}, "run_times": {"this_property": ["r²SCAN single point with electric field gradients (4 atoms, 16,000 k-points, 800 eV cutoff): 86 s on 16 vCPUs (Intel Xeon).", "r²SCAN single point with electric field gradients (4 atoms, 6,615 k-points, 800 eV cutoff): 1.7 min on 4 vCPUs (Intel Xeon).", "Together these used 30 vCPU-minutes."]}}